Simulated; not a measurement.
{"formula": "AlN", "space_group": "P6_3mc", "property": "barrier to an ion's migration", "of": {"ion": "Al", "charge": 3, "mechanism": "vacancy", "path": "the easiest that leads in all three directions"}, "method": {"name": "r²SCAN in a supercell, on paths from nudged elastic bands in the learned potential PET-MAD", "program": "The DFT code, with UPET 0.3.1 and ASE 3.30 for the paths"}, "notes": ["The barrier is the least energy, above the lowest form of one isolated vacancy, at which the hops that were found join into one network in three directions. The energy to make the vacancy, its binding to other defects, and zero-point motion are left out.", "The supercell has 72 atoms and repeats every 9.3 Å, with the crystal's lattice held. The vacancy is made by removing Al³⁺, against a uniform background charge, so no polaron goes with it. A real vacancy may take a lower charge than that.", "The potential's own values and the size corrections come from structures that the learned potential PET-MAD relaxed and DFT didn't. The potential was trained on r²SCAN, and has no notion of charge.", "Each energy has its own size correction, for the strain between the defect and its periodic copies, which the potential finds in a cell of 216 atoms. By a sum over point charges, the charge's interaction with its copies makes the barrier too high by about 1.2 eV divided by the static permittivity, which wasn't calculated.", "Within one search, any second potential only recalculates the energies, with no atom moved, and its figures aren't given here.", "Fixed settings of the search for hops, unless a run says otherwise: BFGS relaxes the defect's forms to 0.015 eV/Å or for 150 steps, whichever comes first. A band starts with 5 to 9 images between its ends, and has springs of 1 eV/Å² and the improved tangent. FIRE moves it to 0.3 eV/Å or for 25 steps, and then, with its top image climbing and looser limits for the others, to 0.04 eV/Å or for 80 steps. A band that passes a resting place is split there. A top image that hasn't settled is then moved on its own, by BFGS. A hop is given up if its ends relax to other places, if over 0.12 eV/Å is left on its top image, or if an atom jumps over 2.2 Å between images. In a larger cell BFGS relaxes each form and saddle to 0.01 eV/Å or for 110 steps, with a saddle kept from moving along its band. Any band still running 120 minutes into the search is stopped, and so is any relaxation at 180 minutes.", "Fixed settings of DFT's correction of a hop: it takes up to 10 quasi-Newton steps, which start from the potential's force constants and move no atom over 0.2 Å. They end once the next is predicted to change the energy by under 0.02 eV, or 0.06 after the last that is allowed, and that change is added. A saddle whose first forces reach 0.15 eV/Å (rms) is also tested by a step off it.", "The remaining notes are on the crystal's structure and ground state.", "The gap in r²SCAN is typically 20 to 30% too narrow, by our tests."], "caution": "Some of these results are doubtful; see the notes after them.", "values": {"barrier_in_all_three_directions_eV": 2.33, "hops_calculated_in_DFT": [{"between": "two Al sites", "length_Å": 3.07, "saddle_above_the_lowest_form_eV": 2.33}], "neighbours_of_the_moving_ion": {"at_the_limiting_saddle": "2 N at 1.73 to 1.83 Å", "nearest_other_atom_there": "N at 2.55 Å", "nearest_N_there_had_they_not_moved": "1.40 to 1.67 Å", "nearest_N_when_it_is_on_its_lattice_site": "4 at 1.89 Å"}, "size_correction_in_the_barrier_eV": -0.16, "by_the_learned_potential_alone": {"barrier_in_all_three_directions_eV": null, "energies_along_the_limiting_hop_without_size_correction_eV": [0.0, 1.0, 2.7, 1.84, 0.95, 0.67, 0.01], "limiting_hop_bows_by_Å": 0.4}}, "structure": {"cell": {"a": 3.107, "c": 4.978}, "sites": [["Al", "2b", "1/3", "2/3", 0], ["N", "2b", "1/3", "2/3", 0.3816]], "relaxed_in": "r²SCAN", "starting_structure": "a measured one from the Crystallography Open Database"}, "ground_state": {"method": "r²SCAN", "program": "dft", "energy_above_hull_meV_per_atom": 0, "magnetic_order": "none"}, "notes_on_the_results": {"notes": ["The barrier in all three directions came out 0.12 eV below that of the easiest path, which can't be so. The two calculations differ in their size corrections or in the hops that they took to DFT, and both are that unsure.", "On the potential's vacancy and saddle, r²SCAN found forces of 0.63 eV/Å (rms). Relaxing them in r²SCAN moved atoms by up to 0.05 Å. That took 2 steps for the vacancy and 2 steps for the saddle.", "The easiest path takes 2.45 eV without a size correction, by a calculation that rests partly on structures which only the potential relaxed.", "The potential's own barrier has no value, since the top of a hop that may decide the barrier changes from 1.50 to 2.14 eV between supercells of 72 and 216 atoms. Taken as they stand, its energies give 2.54 eV.", "The search follows a limited number of forms and hops, and can miss a lower path. Of 3 candidate hops, 2 were followed to a saddle.", "The remaining notes are on the crystal's structure and ground state.", "Only estimates put some other structures of this formula higher, so one may still be lower. They rest partly on a stored DFT result in the DFT code's r²SCAN, and partly on structures that a learned potential relaxed, and DFT didn't."]}, "run_times": {"this_property": ["The learned potential PET-MAD, relaxations and nudged elastic bands for a vacancy's hops (71 atoms, at least 2 paths, minima and saddles relaxed again with 215 atoms): 2.1 min on 16 vCPUs (AMD EPYC).", "The learned potential PET-MAD, finite-difference Hessian to precondition DFT's steps, 2 runs (71 atoms): 43 to 45 s each on 4 vCPUs (AMD EPYC).", "r²SCAN single point, 7 runs (71 atoms, 1 k-point, charged cell): 15 to 42 s each on 4 vCPUs, summing to 3.0 min.", "Together these used 52 vCPU-minutes."]}}